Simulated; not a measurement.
{"formula": "Cs2KU2Si4O14", "space_group": "P2/m", "property": "effective masses", "method": {"name": "r²SCAN+U without spin–orbit coupling or phonons, as the bare bands' conductivity masses, averaged over each edge's carriers at 300 K", "program": "The DFT code and BoltzTraP2 26.3.1"}, "notes": ["A carrier's mass is the harmonic mean over directions.", "The distance to the next band is the least at one k-point, among the states within 0.1 eV of the edge.", "A density-of-states mass is that of one band with both spins which would hold as many carriers.", "The moments are held in their order, which a real crystal may have lost at 300 K. Another order, even of nearly the same energy, can halve or double a heavy mass.", "Values are capped at 50 mₑ. A heavier mass is only rough, and the interpolation's noise can make it far too light.", "These masses can depend strongly on the U, and with the same U two codes differed by a quarter in one of our tests. Real carriers in such a crystal may hop as small polarons, which are left out.", "In reality an actinide's 5f bands are much changed by spin–orbit coupling and by correlation, which are left out, so the figures for any edge that is made of them are only a rough guide.", "Coordinates of k are in the reciprocal axes of the conventional cell.", "The remaining notes are on the crystal's structure and ground state.", "The ground state's moments on uranium are the spins alone, without the orbital moments that spin–orbit coupling brings. The real moments on uranium, and their order, may be quite different, or they may vanish.", "In our tests on UO₂, CeO₂ and CeF₃, the gap in r²SCAN+U was about 1 to 3 eV too narrow (against the measured gaps in Chen and Kaltsoyannis, J. Phys. Chem. C 126, 11426, 2022; Lukens et al., Chemical Science, 2023; and Itoh et al., Journal of Luminescence, 2009).", "With spin–orbit coupling a gap in r²SCAN+U is usually too narrow, so it needn't be nearer the real one than the gap without.", "r²SCAN+U can choose the wrong magnetic order, or give one to a crystal that really has none.", "With a U, an order of the f orbitals can distort a crystal far more than it really does."], "caution": "Some of these results are doubtful; see the notes after them.", "values": {"electron_mass_mₑ": "over 50", "electron_masses_by_direction_mₑ": {"along b": "over 50", "at 5° from [10−1]": "over 50", "at 6° from [101]": "over 50"}, "electron_density_of_states_mass_mₑ": 17, "effective_density_of_conduction_states_at_300_K_per_cm3": 1.8e+21, "conduction_bottom_at": "zone-boundary point k = (0.5, 0, −0.5)", "distance_to_the_next_conduction_band_of_its_spin_eV": 0.02, "distance_to_the_conduction_bottom_of_the_other_spin_eV": 0.19, "hole_mass_mₑ": "over 50", "hole_masses_by_direction_mₑ": {"along b": "over 50", "at 19° from the normal to the bc plane": "over 50", "at 19° from c": "over 50"}, "hole_density_of_states_mass_mₑ": 16, "effective_density_of_valence_states_at_300_K_per_cm3": 1.7e+21, "valence_top_at": "zone-boundary point k = (0, 0.5, 0.5)", "distance_to_the_next_valence_band_of_its_spin_eV": 0.19, "distance_to_the_valence_top_of_the_other_spin_eV": 1.09}, "structure": {"cell": {"a": 7.222, "b": 7.635, "c": 7.293, "beta": 108.26}, "sites": [["Cs", "2m", 0.2178, 0, 0.7852], ["K", "1b", 0, 0.5, 0], ["U", "1e", 0.5, 0.5, 0], ["U", "1f", 0, 0.5, 0.5], ["Si", "4o", 0.3099, 0.205, 0.3085], ["O", "2l", 0.5, 0.2029, 0.5], ["O", "2m", 0.2524, 0, 0.2486], ["O", "2n", 0.2587, 0.5, 0.7685], ["O", "4o", 0.1258, 0.2933, 0.3518], ["O", "4o", 0.3577, 0.2938, 0.1281]], "relaxed_in": "r²SCAN+U (U = 1 eV on uranium)", "starting_structure": "a measured one from the Crystallography Open Database"}, "ground_state": {"method": "r²SCAN+U", "program": "dft", "energy_above_hull_meV_per_atom": 0, "magnetic_order": "ferrimagnetic", "kind_of_order_is_decided_in_this_method": false}, "notes_on_the_results": {"notes": ["Electrons, whose edge lies at the zone-boundary point k = (0.5, 0, −0.5): 73 mₑ along b, 320 at 5° from [10−1] and 1500 at 6° from [101], with a harmonic mean of 170. Their density-of-states mass, that of one band with both spins which would hold as many carriers as all their valleys do, is 17.2 mₑ. At the edge's own wavevector, the next band of its spin lies 0.06 eV higher. Among the states within 0.1 eV of the edge, that vertical distance falls to about 0.02 eV. The other spin's edge lies about 0.19 eV higher.", "Holes, whose edge lies at the zone-boundary point k = (0, 0.5, 0.5): 420 mₑ along b, 430 at 19° from the normal to the bc plane and 770 at 19° from c, with a harmonic mean of 500. Their density-of-states mass, that of one band with both spins which would hold as many carriers as all their valleys do, is 16.5 mₑ. At the edge's own wavevector, the next band of its spin lies 0.22 eV lower. Among the states within 0.1 eV of the edge, that vertical distance falls to about 0.19 eV. The other spin's edge lies about 1.09 eV lower.", "HSE06 puts the conduction bottom at Γ, so the electrons' masses may differ from these.", "The gap of these bands, 1.59 eV, is well under HSE06's, 2.76, so their edges may be other states than the real ones, or have other shapes.", "The remaining notes are on the crystal's structure and ground state.", "The crystal's relaxation began in space group Cmmm with 23 atoms in the primitive cell, and didn't keep that symmetry.", "The magnetic order is undecided, since the lowest states are too close to rank with confidence."], "on_the_method": {"known_error": "We have no test on magnets or on bands as narrow as its electrons' and holes', whose masses depend strongly on the functional and the U, and whose real carriers often hop as small polarons."}}, "run_times": {"this_property": ["r²SCAN+U single point with band energies, 5 runs (23 atoms, 120 k-points, spin-polarised): from 63 s (bands at 1 k-point) to 2.6 min (bands at 320 k-points) on 16 vCPUs (AMD EPYC), summing to 8.4 min.", "BoltzTraP2, band interpolation and Boltzmann transport (23 atoms, 11 bands, 74 irreducible k-points): 5 s on 4 vCPUs (AMD EPYC).", "Together these used 2.2 vCPU-hours."]}}